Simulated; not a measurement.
{"formula": "LaPdBi", "space_group": "F-43m", "property": "point defect", "of": {"defect": "interstitial H"}, "method": {"name": "HSE06 supercell at one k-point, with the atoms held where r²SCAN+rVV10 left them after a search in PBEsol, and corrected for its size", "program": "VASP 6.6.1, with our DFT code for the band gap and the permittivities, our DFT code for the step to the valence-band top, and pydefect 0.10.1 for the correction", "known_error": "Hydrogen's levels were 0.09 eV from measured ones on average in eight semiconductors. Any check of this hybrid's levels against measurement, here or in the notes, used r²SCAN's step from the supercell's highest filled level to the valence-band top. None was repeated with the hybrid's own step, which is used here. That step is calculated in our DFT code, and is taken to be the same in VASP."}, "notes": ["Charges from +1 to −1 were calculated, in a supercell of 48 atoms whose images lie 11.9 Å apart. There, at one mean-value k-point, away from Γ, VASP relaxed eleven defect structures with PBEsol, and then, with r²SCAN+rVV10, the best at each charge that the defect held. A relaxation stops, often at its first step in the second functional, once it is predicted to gain under 4 meV more in the first or 8 meV in the second, and that gain is counted. One that runs out of steps may have up to 50 meV left. The size correction (after Kumagai and Oba) uses a static permittivity of 21.", "Only its likeliest places were calculated, so a lower one may have been missed. Only the nearest neighbours are listed, so longer bonds may be left out.", "The remaining notes are on the crystal's structure and ground state.", "The ground state's two gaps alone don't show whether spin–orbit coupling has inverted the bands.", "Without spin–orbit coupling, the gap in r²SCAN+rVV10 of a compound of Pb, Bi or Po can be far wider than the real one, as it is in PbTe and Bi₂Te₃.", "With spin–orbit coupling a gap in r²SCAN+rVV10 is usually too narrow, unless the bands are inverted, so it needn't be nearer the real one than the gap without."], "caution": "Some of these results are doubtful; see the notes after them.", "values": {"host_band_gap_eV": 0.48, "stable_charges": [1, -1], "further_charges_may_be_stable": true, "transition_levels": [{"charges": "+1/-1", "above_valence_band_eV": 0.04, "below_conduction_band_eV": 0.43}]}, "structure": {"cell": {"a": 6.888}, "sites": [["La", "4a", 0, 0, 0], ["Pd", "4c", 0.25, 0.25, 0.25], ["Bi", "4b", 0.5, 0.5, 0.5]], "relaxed_in": "r²SCAN+rVV10", "starting_structure": "a calculated one from the Materials Project"}, "ground_state": {"method": "r²SCAN+rVV10", "program": "our DFT code", "energy_above_hull_meV_per_atom": 0, "magnetic_order": "none"}, "notes_on_the_results": {"notes": ["VASP then ran HSE06 on two of the defect's structures and on the perfect cell, with the atoms held. Those are the states that were stable in r²SCAN or might become so, and the hybrid hasn't tested any other charge. The valence-band top is the perfect cell's highest level, moved by HSE06's own step from its k-point to the true top, and the gap of 0.5 eV is HSE06's by our DFT code. These values leave out spin–orbit coupling, which narrows the ground state's gap by 0.19 eV. The step from the perfect cell's highest filled level to the valence-band top is 0.55 eV, by two HSE06 runs in our DFT code on r²SCAN+rVV10's structures: the perfect supercell at its one k-point, and the crystal's own cell on a k-mesh. Having only one k-point shifts that level, usually downwards through the exact exchange, and counting the step from it cancels that error.", "As the Fermi level rises through the gap, the defect's charge goes from +1 to −1. (+1/−1) lies 0.04 eV above the valence-band top and 0.43 eV below the conduction-band bottom. It takes more than one electron at once, but there the charge 0 lies 0.03 eV higher by a hydrogen-like estimate, so near that a negative U isn't shown.", "Counting from the valence-band top, the study from r²SCAN+rVV10's energies, in the same gap, has (+1/−1) at 0.08 eV.", "At a charge of +1, it has 1 Pd at 1.67 Å. At a charge of −1, it has 4 La at 2.77 to 2.81 Å and 4 Bi at 3.07 to 3.10 Å.", "Much of the conduction-band bottom lies on La, whose 4f levels r²SCAN+rVV10 misplaces, so the defect's levels are less sure than usual.", "The level (+1/−1) lies so near the valence-band top that the charge +1 may not be stable."]}, "run_times": {"this_property": ["Our DFT code, r²SCAN single point, 2 runs (3 atoms): 5 s (5×5×5 k-mesh) and 5 s (8×8×8 k-mesh) on 4 vCPUs (AMD EPYC).", "Our DFT code, r²SCAN single point with band energies, 2 runs (3 atoms, 7×7×7 k-mesh): 4 s (bands at 8 k-points) and 7 s (bands at 69 k-points) on 4 vCPUs (AMD EPYC).", "Our DFT code, HSE06 single point with band energies (3 atoms, 6×6×6 k-mesh, bands at 1 k-point): 10 s on 16 vCPUs (AMD EPYC).", "Our DFT code, r²SCAN single point with band energies (3 atoms, 6×6×6 k-mesh, bands at 4 k-points): 3 s on 4 vCPUs (Intel Xeon).", "Our DFT code, r²SCAN DFPT Γ-point phonons, permittivity and Born charges with their ground state (3 atoms, 8×8×8 k-mesh, 12×12×12 k-mesh for the density and further k-points of its own for the field's response): 52 s on 4 vCPUs (Intel Xeon).", "pydefect, finite-size charge corrections, 13 runs: 2 to 3 s each on 4 vCPUs (AMD EPYC), summing to 33 s.", "Our DFT code, HSE06 single point of the perfect supercell for the step to the valence-band top (48 atoms, 1 k-point): 57 s on 16 vCPUs (Intel Xeon).", "Our DFT code, HSE06 single point with band edges for the step to the valence-band top (3 atoms, 343 k-points): 45 s on 16 vCPUs (Intel Xeon).", "Its runs, timed or not, include those on the perfect crystal, and the semilocal search for the defect's structures."]}}